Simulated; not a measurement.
{"formula": "Hf3Cu4Si4", "space_group": "Immm", "property": "band gap", "method": {"name": "HSE06, without phonons or spin–orbit coupling", "program": "dft", "known_error": "In our tests HSE06 closed several narrow gaps, of up to 0.3 eV, and an optical one of 0.75 eV. A zero can also be false where the real crystal has a lower symmetry."}, "notes": ["The remaining notes are on the crystal's structure and ground state.", "A crystal with this formula and space group has been made, but this one began from another, predicted structure, and needn't have the same arrangement of atoms."], "caution": "The crystal's structure or ground state is in some doubt; see the notes after the results.", "values": {"band_gap_eV": 0.0}, "structure": {"cell": {"a": 3.641, "b": 3.814, "c": 23.478}, "sites": [["Hf", "2a", 0, 0, 0], ["Hf", "4j", 0.5, 0, 0.3554], ["Cu", "4i", 0, 0, 0.2518], ["Cu", "4j", 0.5, 0, 0.0952], ["Si", "4i", 0, 0, 0.4511], ["Si", "4j", 0.5, 0, 0.1892]], "relaxed_in": "r²SCAN", "starting_structure": "a calculated one from the Alexandria database"}, "ground_state": {"method": "r²SCAN", "program": "dft", "energy_above_hull_meV_per_atom": 14, "band_gap_eV": 0.0, "band_gap_with_spin_orbit_eV": 0.0, "magnetic_order": "none"}, "notes_on_the_results": {"notes": ["The remaining notes are on the crystal's structure and ground state.", "Another structure of this formula, one from the Materials Project in space group Immm too but with its atoms arranged differently, lies 11 meV per atom below the crystal."]}, "run_times": {"this_property": ["HSE06 single point with band energies (11 atoms, 128 k-points, bands at 8 k-points): 40 s on 16 vCPUs (AMD EPYC)."]}}